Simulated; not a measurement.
{"formula": "Ba5In6", "space_group": "P-6m2", "property": "electric field gradients and quadrupole couplings", "method": {"name": "r²SCAN", "program": "dft", "known_error": "In our tests on 74 crystals, none a known magnet or with a U, 83 quadrupole couplings lay typically 10% from the measured ones, but small ones can be far off, and in four salts with nearly degenerate d orbitals Fe's Mössbauer splittings were mostly 1.6 to 3 times too large."}, "notes": ["The gradients are for atoms at rest. Vzz is the tensor's principal value of largest size. A coupling is the size of eQVzz/h, for the isotope's tabulated quadrupole moment Q (Stone, IAEA, INDC(NDS)-0833, 2021). A site's number counts its element's sites in the structure's order.", "Spin–orbit coupling is left out, which can move the gradients at and beside In. In our tests it moved some heavy elements' by next to nothing, and Bi's in Bi₂Se₃ by over half.", "The gradients are those of the magnetic state, whose order, uneven filling of the orbitals or slight distortion can give a site a gradient or an asymmetry that the structure's symmetry forbids. Where it makes a site's atoms differ, the largest is given. An NQR line leaves out the hyperfine field of that order, which would split it."], "caution": "Some of these results are doubtful; see the notes after them.", "structure": {"cell": {"a": 6.36, "c": 11.651}, "sites": [["Ba", "1a", 0, 0, 0], ["Ba", "2h", "1/3", "2/3", 0.3291], ["Ba", "2i", "2/3", "1/3", 0.2031], ["In", "1c", "1/3", "2/3", 0], ["In", "2g", 0, 0, 0.3016], ["In", "3k", 0.8251, 0.1749, 0.5]], "relaxed_in": "r²SCAN", "starting_structure": "a calculated one from the Open Quantum Materials Database"}, "values": {"sites": {"Ba1": {"Vzz_1e21_V_per_m2": -8.15, "asymmetry": 0.0, "isotope": "137Ba", "quadrupole_coupling_size_MHz": 46.5, "highest_NQR_line_MHz": 23.3}, "Ba2": {"Vzz_1e21_V_per_m2": 1.23, "asymmetry": 0.0, "isotope": "137Ba", "quadrupole_coupling_size_MHz": 7.03, "highest_NQR_line_MHz": 3.51}, "Ba3": {"Vzz_1e21_V_per_m2": -4.31, "asymmetry": 0.0, "isotope": "137Ba", "quadrupole_coupling_size_MHz": 24.6, "highest_NQR_line_MHz": 12.3}, "In1": {"Vzz_1e21_V_per_m2": -1.65, "asymmetry": 0.0, "Vzz_axis": "along c (towards a neighbouring Ba)", "isotope": "115In", "quadrupole_coupling_size_MHz": 30.9, "highest_NQR_line_MHz": 5.15}, "In2": {"Vzz_1e21_V_per_m2": -1.5, "asymmetry": 0.0, "Vzz_axis": "along c", "isotope": "115In", "quadrupole_coupling_size_MHz": 28.0, "highest_NQR_line_MHz": 4.66}, "In3": {"Vzz_1e21_V_per_m2": 5.85, "asymmetry": 0.89, "Vzz_axis": "at right angles to c", "isotope": "115In", "quadrupole_coupling_size_MHz": 109, "highest_NQR_line_MHz": 17.0}}}, "ground_state": {"method": "r²SCAN", "program": "dft", "energy_above_hull_meV_per_atom": 43, "magnetic_order": "ferromagnetic", "kind_of_order_is_decided_in_this_method": false}, "notes_on_the_results": {"notes": ["At In1, a coarser mesh of k-points changes the gradient by 9%.", "By Löwdin's projections, In1's p orbital along the axis of Vzz holds 0.77 electrons, and the two across it 0.76 each on average; In2's p orbital along the axis of Vzz holds 0.74 electrons, and the two across it 0.72 each on average; In3's p orbital along the axis of Vzz holds 0.61 electrons, and the two across it 0.74 each on average. These counts move charge from anions to cations, so they compare only between sites with like neighbours, and to about 0.03 electron. In our tests an imbalance of under 0.2 electron followed the gradient poorly.", "At Ba1, Ba2 and Ba3, a coarser mesh of k-points may change the gradient by up to a quarter, or by 0.04 × 10²¹ V/m² where it is small.", "Where the asymmetry is near 1, Vzz's sign and axis say little.", "The remaining notes are on the crystal's structure and ground state.", "The magnetic order is undecided, since the lowest states are too close to rank with confidence. DFT often gives a metal weak moments that the real one lacks, so this one's may not be real."]}, "run_times": {"this_property": ["r²SCAN single point with electric field gradients, 2 runs (11 atoms, spin-polarised): 72 s (320 k-points) and 2.5 min (600 k-points) on 16 vCPUs (AMD EPYC).", "r²SCAN single point, 2 runs (11 atoms, 384 k-points, spin-polarised): 73 to 79 s each on 16 vCPUs (AMD EPYC).", "Together these used 1.7 vCPU-hours."]}}